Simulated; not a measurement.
{"formula": "MnB4", "space_group": "P2_1/c", "property": "the elastic constants, and the bulk, shear and Young's moduli", "method": {"name": "small strains, starting from the crystal as relaxed in revPBE", "program": "our DFT code", "run_in": "revPBE", "as_run": ["Our DFT code strained the relaxed crystal, in revPBE."], "in_general": "The cell is strained slightly along each independent direction, its atoms are relaxed, and the elastic constants are read from the stresses, in the ground state's own method and magnetic order. The moduli are Hill's means for a dense polycrystal at 0 K. They say how a perfect crystal gives at first, and nothing of when it yields or breaks. Our DFT code, VASP or ABINIT gives the forces and stresses, and our own scripts fit the constants to them. Outside our DFT code they also relax the atoms, and they correct VASP's stress for its cutoff."}, "notes": ["Our DFT code strained the relaxed crystal, in revPBE."], "values": {"bulk_modulus_in_GPa": 266, "shear_modulus_in_GPa": 234, "Young's_modulus_in_GPa": 543}, "structure": {"cell": {"a": 5.46, "b": 5.372, "c": 5.493, "beta": 114.77}, "sites": [["Mn", "4e", 0.2293, 0.0004, 0.2228], ["B", "4e", 0.1358, 0.686, 0.3615], ["B", "4e", 0.1704, 0.131, 0.8249], ["B", "4e", 0.3375, 0.6309, 0.1575], ["B", "4e", 0.3703, 0.1804, 0.6255]], "relaxed_in": "revPBE", "starting_structure": "a calculated one from the Materials Project"}, "notes_on_the_results": {"notes": ["Elastic constants in GPa (atoms relaxed under strains of about 2%, x along a and y in the plane of a and b): C₁₁ = 508, C₁₂ = 84.0, C₁₃ = 97.8, C₂₂ = 866, C₂₃ = 98.6, C₃₃ = 518, C₄₄ = 231, C₅₅ = 203, C₆₆ = 225, C₁₅ = 13.7, C₂₅ = 1.3, C₃₅ = −9.5, C₄₆ = −4.8.", "A polycrystal, by Hill's mean: bulk modulus 266 GPa, shear modulus 234 GPa, Young's modulus 543 GPa, Poisson's ratio 0.16."]}, "run_times": {"this_calculation": ["Our DFT code, revPBE relaxation in a fixed cell for the elastic constants, 8 runs (20 atoms, 13×13×13 k-mesh): from 74 s to 5.9 min (both of those: 6 steps) on 16 vCPUs, summing to 26 min."]}}